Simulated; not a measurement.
{"material": "amorphous SiO₂/largely crystalline HfO₂ with an oxide layer of 75% Tc and 25% Nb", "family": "dipole layers between amorphous silica and largely crystalline hafnia", "design": {"dopant": "Nb", "codopant": "Tc", "share": 75}, "added_cations_1e14_per_cm2": {"Nb": 1.81, "Tc": 5.44}, "method": "Learned potentials made this structure. NEP89 quenched the two films, and PET-MAD relaxed them, and then, with every mass set to 25 u, melted the middle of the stack at 5000 K, held it at 3200 K for 4.5 ps, cooled it to 1400 K in 9 ps and then to 100 K, and relaxed it. r²SCAN at 500 eV (PAW, Γ point, dipole correction) then relaxed it for up to 12 steps, towards 0.12 eV/Å. Atoms tagged 0 stayed where the potentials put them, and those tagged 2 moved as one body. The undoped stacks' and crystalline oxides' values were calculated beforehand in the DFT code, with the same PAW files. A threshold shift is the vacuum step of a blank, which is the same stack with a layer of HfO₂, less this stack's. In trials with Tc alone, no chain of bonds joined the silica to the hafnia in 8 of 11 cells. The shift of such a cell is that of two separate faces with the oxide between them, and not of a bonded gate stack.", "check_against_measurements": "This method missed its check: for six elements, differences between mean shifts were 0.32 V off, where 0.25 was allowed and predicting no change gives 0.44. That supports a large change's direction, and not its size. The other quantities are unchecked. No measured shift was compared for Nb. No measured shift was compared for Tc.", "limits": "There is no silicon channel, gate metal or fixed charge, and the layer was put at the interface by hand. The potentials have no explicit long-range electrostatics. PET-MAD's energies favour large dipoles more than r²SCAN's do, so it probably exaggerates differences between layers. The slab's free faces can set its gap. The melt's height is fixed by an assumed volume for each oxide, which the added thickness mostly repeats.", "note": "This is one small glass. Its step scatters from glass to glass by 0.6 to 1.2 V, depending on the layer, so only the mean of many is a prediction. A state's shares are as the DFT code divides it among the atoms, and another division would give other shares.", "zero_of_the_shifts": "The blank only adds HfO₂ to HfO₂, which should shift nothing, yet its vacuum step lies 0.26 ± 0.05 V from that of the stack with no layer, for an unknown cause. So the zero of these shifts is unsure by about that much, and those from the blank were mostly more negative than the measured ones.", "left_out_of_the_mean_because": "the gap was under 0.2 eV", "r2SCAN": {"vacuum_step_hafnia_less_silica_eV": 0.203, "slab_gap_eV": 0.032, "highest_filled_state_shares": {"O": 0.95, "Si": 0.0, "Hf": 0.04, "Tc": 0.01, "Nb": 0.0}, "lowest_empty_state_shares": {"O": 0.47, "Si": 0.01, "Hf": 0.01, "Tc": 0.51, "Nb": 0.0}, "threshold_shift_V": -1.723, "largest_force_left_eV_per_angstrom": 0.099, "dopants": {"Nb": {"effective_coordination_number": 3.89, "oxygen_bond_angstrom": 1.874, "share_of_its_oxygens_on_Si": 0.12, "share_of_its_oxygens_on_Hf": 0.75}, "Tc": {"effective_coordination_number": 4.0, "oxygen_bond_angstrom": 1.735, "share_of_its_oxygens_on_Si": 0.2, "share_of_its_oxygens_on_Hf": 0.2}}, "Si_O_Si_bridges": 45, "oxygens_on_one_Si": 6, "O_O_bonds": 0}, "structure_from_the_learned_potentials": {"cell_angstrom": [10.5, 10.5, 32.0], "elements": "O Si O Si O O O Si O O Si Si O O Si Si O Si O Si O O O O O O Si O O Si Si O Si O O O O O O O O O Si O Si Si Si Si O O O O O O O O Si Si O O O O Si Si O O Si O O O O Si O O Hf O Hf O O O O O O O Hf Hf O Hf O O O O O O O O O O O Hf O Hf O O O Hf Hf O Hf O Hf O O O O Hf O O O O O Hf Hf Hf O Hf O Hf O O O O O Hf Hf O Hf Hf Hf O Hf O Hf O O O Tc O O O O Tc Tc O O O Tc Nb O O O O Tc O O O O O O O O O Tc O Nb O O O", "tags": "1001101011100111000101100011100111001000000110010111100010001011001111101211211111111112221221112222222121112221222121212221111122212112222111221111111111111111111111111111111111", "positions_angstrom": [[6.832, 5.434, 15.431], [8.084, 5.656, 6.716], [2.458, 1.23, 7.912], [0.618, 1.693, 12.016], [4.557, 3.168, 11.714], [4.621, 7.228, 5.621], [2.605, 2.955, 9.918], [8.967, 0.831, 7.3], [3.458, 6.824, 12.802], [4.048, 6.247, 10.106], [2.977, 3.305, 11.44], [7.81, 8.662, 6.917], [7.625, 8.585, 8.55], [8.499, 7.211, 10.5], [2.972, 6.285, 11.351], [6.547, 9.15, 9.645], [8.011, 5.58, 8.344], [2.859, 3.557, 5.883], [8.404, 7.239, 6.389], [8.623, 8.656, 11.197], [5.014, 1.647, 7.358], [7.889, 8.254, 12.608], [9.82, 2.645, 12.01], [6.356, 9.006, 6.285], [0.539, 3.223, 8.08], [4.599, 8.04, 8.084], [6.016, 2.556, 11.356], [9.192, 4.698, 10.559], [7.642, 9.843, 10.629], [5.016, 5.669, 6.035], [3.93, 6.607, 8.51], [5.836, 8.174, 10.773], [1.225, 7.391, 9.318], [2.483, 4.801, 11.686], [9.648, 1.973, 6.351], [4.716, 5.544, 7.613], [0.853, 0.953, 10.577], [10.43, 6.488, 9.068], [6.643, 5.344, 5.951], [5.637, 10.237, 8.874], [2.336, 6.854, 8.268], [2.965, 3.714, 7.494], [6.07, 1.26, 8.505], [7.242, 3.507, 11.775], [4.536, 6.288, 13.897], [10.417, 3.417, 6.562], [4.815, 8.59, 6.555], [6.225, 8.127, 12.377], [9.85, 0.458, 8.594], [10.016, 9.401, 11.064], [5.612, 5.822, 17.7], [2.03, 2.396, 12.372], [1.725, 7.155, 10.84], [3.967, 4.629, 5.288], [7.546, 1.38, 7.858], [0.984, 8.976, 9.16], [6.452, 0.285, 13.447], [3.644, 0.997, 6.77], [3.87, 9.921, 6.34], [9.304, 4.615, 6.331], [6.198, 1.175, 12.145], [1.226, 3.705, 5.579], [8.999, 5.967, 9.595], [8.809, 3.936, 11.944], [8.76, 9.914, 6.512], [3.258, 1.998, 5.523], [0.168, 10.223, 9.782], [4.359, 6.838, 15.449], [6.014, 2.247, 9.768], [8.972, 4.919, 13.208], [0.447, 0.576, 13.198], [2.073, 2.758, 8.446], [5.056, 7.963, 19.452], [3.216, 9.212, 24.89], [1.065, 2.424, 19.734], [8.383, 8.052, 23.065], [1.464, 8.098, 25.176], [4.844, 0.194, 19.679], [2.552, 7.441, 20.518], [1.371, 7.67, 23.064], [8.702, 0.46, 22.373], [10.396, 6.296, 20.445], [6.89, 2.5, 20.885], [8.325, 3.342, 14.995], [6.728, 1.453, 22.537], [3.241, 3.3, 22.32], [5.0, 2.612, 23.018], [10.214, 0.185, 26.279], [8.463, 4.283, 26.705], [4.962, 4.282, 26.712], [5.644, 3.308, 16.583], [8.466, 1.477, 26.654], [1.466, 9.537, 26.702], [7.447, 1.124, 16.928], [2.587, 1.744, 15.253], [7.739, 10.045, 19.278], [10.213, 9.213, 24.889], [8.463, 9.535, 26.705], [4.963, 6.725, 26.655], [3.215, 5.432, 26.281], [10.211, 1.435, 24.694], [3.216, 0.182, 26.281], [1.461, 6.727, 26.648], [8.389, 2.847, 23.047], [1.46, 1.478, 26.651], [8.083, 9.519, 21.122], [10.034, 7.036, 22.397], [10.359, 9.579, 18.595], [6.714, 0.183, 26.281], [3.216, 3.963, 24.89], [8.462, 2.847, 25.179], [2.555, 9.514, 19.037], [6.71, 3.964, 24.891], [3.216, 1.436, 24.699], [4.964, 9.534, 26.708], [10.2, 1.774, 22.469], [6.708, 6.686, 24.699], [1.454, 2.785, 23.074], [6.711, 9.214, 24.889], [8.585, 5.543, 22.481], [10.214, 6.685, 24.694], [8.462, 8.098, 25.178], [6.712, 5.432, 26.283], [6.718, 6.456, 19.323], [5.044, 7.582, 23.016], [8.655, 9.215, 17.773], [6.315, 5.359, 21.092], [0.88, 8.237, 19.62], [1.467, 4.285, 26.704], [3.215, 6.686, 24.697], [4.967, 1.476, 26.657], [0.721, 0.942, 20.996], [8.465, 6.724, 26.649], [3.172, 7.132, 22.372], [6.812, 6.69, 22.559], [10.215, 3.961, 24.89], [4.964, 8.096, 25.18], [1.466, 2.847, 25.177], [10.215, 5.433, 26.278], [10.055, 8.658, 21.166], [8.081, 3.995, 21.18], [4.762, 0.754, 17.232], [4.963, 2.846, 25.181], [6.712, 1.438, 24.697], [4.594, 4.713, 14.353], [0.605, 6.989, 18.051], [8.452, 5.037, 15.127], [5.904, 6.754, 13.138], [7.249, 7.676, 20.852], [8.169, 4.949, 19.335], [3.689, 9.38, 21.679], [4.698, 5.134, 16.281], [1.218, 2.221, 16.129], [10.349, 1.406, 15.596], [0.235, 8.28, 13.458], [5.704, 1.131, 14.654], [4.01, 9.287, 19.993], [9.971, 5.652, 18.647], [2.783, 2.902, 20.469], [7.322, 8.774, 16.071], [9.818, 9.322, 15.924], [2.481, 9.398, 12.179], [1.402, 9.532, 13.457], [1.459, 1.788, 17.859], [9.94, 3.146, 20.929], [0.447, 4.14, 18.696], [3.268, 5.204, 22.229], [3.26, 4.629, 16.884], [8.322, 7.323, 18.375], [8.889, 6.852, 14.745], [2.274, 9.483, 14.879], [7.95, 10.465, 13.889], [5.919, 1.596, 16.391], [6.347, 10.179, 21.877], [8.578, 8.745, 14.777], [0.943, 3.857, 15.801], [9.26, 5.153, 16.683], [5.625, 9.397, 13.172]]}, "structure_after_r2SCAN": {"cell_angstrom": [10.5, 10.5, 32.0], "elements": "O Si O Si O O O Si O O Si Si O O Si Si O Si O Si O O O O O O Si O O Si Si O Si O O O O O O O O O Si O Si Si Si Si O O O O O O O O Si Si O O O O Si Si O O Si O O O O Si O O Hf O Hf O O O O O O O Hf Hf O Hf O O O O O O O O O O O Hf O Hf O O O Hf Hf O Hf O Hf O O O O Hf O O O O O Hf Hf Hf O Hf O Hf O O O O O Hf Hf O Hf Hf Hf O Hf O Hf O O O Tc O O O O Tc Tc O O O Tc Nb O O O O Tc O O O O O O O O O Tc O Nb O O O", "tags": "1001101011100111000101100011100111001000000110010111100010001011001111101211211111111112221221112222222121112221222121212221111122212112222111221111111111111111111111111111111111", "positions_angstrom": [[6.682, 5.408, 15.561], [8.084, 5.656, 6.716], [2.458, 1.23, 7.912], [0.618, 1.7, 12.038], [4.558, 3.226, 11.694], [4.621, 7.228, 5.621], [2.599, 2.945, 9.918], [8.967, 0.831, 7.3], [3.434, 6.837, 12.781], [4.044, 6.238, 10.103], [2.97, 3.309, 11.439], [7.81, 8.662, 6.917], [7.625, 8.585, 8.55], [8.485, 7.228, 10.507], [2.951, 6.281, 11.335], [6.555, 9.163, 9.641], [8.011, 5.58, 8.344], [2.859, 3.557, 5.883], [8.404, 7.239, 6.389], [8.606, 8.674, 11.207], [5.014, 1.647, 7.358], [7.834, 8.315, 12.604], [9.846, 2.678, 11.997], [6.356, 9.006, 6.285], [0.539, 3.223, 8.08], [4.599, 8.04, 8.084], [5.995, 2.548, 11.358], [9.143, 4.721, 10.592], [7.644, 9.868, 10.614], [5.016, 5.669, 6.035], [3.93, 6.607, 8.51], [5.826, 8.186, 10.749], [1.222, 7.393, 9.316], [2.454, 4.802, 11.673], [9.648, 1.973, 6.351], [4.716, 5.544, 7.613], [0.849, 0.936, 10.606], [10.43, 6.488, 9.068], [6.643, 5.344, 5.951], [5.637, 10.237, 8.874], [2.336, 6.854, 8.268], [2.965, 3.714, 7.494], [6.07, 1.26, 8.505], [7.248, 3.445, 11.808], [4.524, 6.306, 13.847], [10.417, 3.417, 6.562], [4.815, 8.59, 6.555], [6.194, 8.126, 12.352], [9.85, 0.458, 8.594], [10.009, 9.399, 11.07], [5.492, 5.918, 17.731], [2.047, 2.378, 12.374], [1.72, 7.173, 10.837], [3.967, 4.629, 5.288], [7.546, 1.38, 7.858], [0.984, 8.976, 9.16], [6.271, 0.277, 13.46], [3.644, 0.997, 6.77], [3.87, 9.921, 6.34], [9.304, 4.615, 6.331], [6.07, 1.147, 12.137], [1.226, 3.705, 5.579], [8.992, 5.977, 9.61], [8.798, 3.94, 11.985], [8.76, 9.914, 6.512], [3.258, 1.998, 5.523], [0.163, 10.22, 9.792], [4.397, 6.932, 15.392], [6.006, 2.242, 9.769], [8.945, 4.9, 13.265], [0.381, 0.632, 13.258], [2.073, 2.758, 8.446], [4.912, 7.976, 19.412], [3.113, 9.529, 24.981], [1.005, 2.654, 19.855], [8.282, 8.354, 23.13], [1.36, 8.415, 25.267], [4.882, 0.196, 19.542], [2.456, 7.68, 20.584], [1.271, 7.993, 23.146], [8.599, 0.745, 22.461], [10.322, 6.467, 20.555], [6.809, 2.79, 20.989], [8.167, 3.355, 15.041], [6.621, 1.746, 22.634], [3.135, 3.609, 22.454], [4.906, 2.925, 23.112], [10.111, 0.502, 26.369], [8.36, 4.6, 26.796], [4.859, 4.599, 26.803], [5.333, 3.365, 16.546], [8.362, 1.794, 26.744], [1.363, 9.854, 26.793], [7.039, 1.163, 16.896], [2.558, 1.757, 15.343], [7.754, 10.294, 19.336], [10.11, 9.529, 24.98], [8.359, 9.851, 26.795], [4.86, 7.042, 26.746], [3.112, 5.749, 26.372], [10.108, 1.752, 24.785], [3.113, 0.498, 26.372], [1.358, 7.043, 26.738], [8.302, 3.144, 23.138], [1.357, 1.795, 26.742], [7.986, 9.8, 21.222], [9.943, 7.322, 22.498], [10.322, 9.759, 18.551], [6.611, 0.5, 26.372], [3.113, 4.28, 24.981], [8.359, 3.164, 25.27], [2.473, 9.665, 19.001], [6.607, 4.28, 24.982], [3.112, 1.752, 24.79], [4.861, 9.85, 26.799], [10.116, 2.042, 22.57], [6.605, 7.003, 24.79], [1.335, 3.106, 23.172], [6.608, 9.531, 24.98], [8.494, 5.846, 22.581], [10.11, 7.002, 24.785], [8.359, 8.415, 25.269], [6.609, 5.748, 26.374], [6.644, 6.687, 19.479], [4.948, 7.878, 23.097], [8.577, 9.381, 17.839], [6.251, 5.62, 21.205], [0.795, 8.437, 19.651], [1.363, 4.601, 26.795], [3.112, 7.003, 24.788], [4.864, 1.793, 26.748], [0.634, 1.178, 21.105], [8.362, 7.04, 26.739], [3.073, 7.437, 22.472], [6.711, 6.981, 22.668], [10.112, 4.278, 24.98], [4.861, 8.412, 25.27], [1.362, 3.164, 25.268], [10.112, 5.749, 26.368], [9.94, 8.864, 21.173], [8.027, 4.254, 21.309], [4.38, 0.803, 17.182], [4.86, 3.162, 25.272], [6.609, 1.754, 24.788], [4.49, 4.775, 14.384], [0.508, 7.14, 18.124], [8.335, 5.045, 15.179], [5.897, 6.728, 13.084], [7.106, 7.96, 20.926], [8.078, 5.153, 19.409], [3.65, 9.6, 21.623], [4.684, 5.303, 16.303], [1.216, 2.281, 16.251], [10.321, 1.432, 15.846], [0.082, 8.309, 13.51], [5.404, 1.099, 14.617], [3.931, 9.383, 19.942], [9.898, 5.819, 18.803], [2.69, 3.184, 20.605], [7.158, 8.841, 16.182], [9.677, 9.353, 15.919], [2.408, 9.396, 12.434], [1.246, 9.55, 13.632], [1.551, 1.996, 17.985], [9.875, 3.398, 21.018], [0.349, 4.293, 18.723], [3.179, 5.515, 22.324], [3.206, 4.871, 16.893], [8.25, 7.51, 18.481], [8.61, 6.871, 14.732], [2.016, 9.471, 15.108], [7.747, 10.509, 13.974], [5.532, 1.632, 16.336], [6.247, 10.486, 21.93], [8.373, 8.777, 14.856], [0.944, 3.901, 15.859], [9.187, 5.205, 16.665], [5.519, 9.347, 13.168]]}, "run_times": ["melt and quench of 2 cells with the learned potential PET-MAD, 64 runs (178 atoms): 2,289 to 5,426 s each on 4 vCPUs (AMD EPYC, Intel Xeon).", "r²SCAN relaxation, 127 runs (178 atoms): 216 to 880 s each on 16 vCPUs (AMD EPYC, Intel Xeon).", "HSE06 single point, 4 runs (178 atoms): 954 to 1,669 s each on 16 vCPUs (AMD EPYC, Intel Xeon)."]}